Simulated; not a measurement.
{"formula": "PrScO3", "space_group": "Pnma", "property": "the electronic and static permittivities, Born charges and optical vibrations at Γ", "method": {"name": "the dielectric response, starting from the crystal as relaxed in revPBE+D3", "program": "our DFT code", "run_in": "revPBE+D3", "as_run": ["Our DFT code calculated the response to a field and the vibrations at Γ by perturbation theory in revPBE+D3, for the relaxed crystal."], "by_quantity": ["birefringence: revPBE+D3, of the electrons alone, at long wavelengths; in size", "refractive index: revPBE+D3, of the electrons alone, at long wavelengths"], "in_general": "Perturbation theory gives the electronic permittivity and, except in most magnets, the Born charges. Where it can't take the ground state's functional, another stands in. Harmonic vibrations give the ions' part. Against measurements, r²SCAN's electronic permittivity was typically 5% off (HSE06's 2%), at worst 31% high or 66% low, and the top frequency 3%. Across 120 crystals, r²SCAN's static permittivity was typically 4% off below 20, and 21% above. Our DFT code gives the electrons' response and force constants. A repeat uses VASP. Our own scripts take slopes where runs give only forces or Berry phases, impose symmetry and sum rules, find the modes, and apply Gonze and Lee's formulas.", "caveats": ["Our PAW files hold the 4f electrons of Pr in the core, as those of a trivalent ion, so its 4f moments and levels are left out unless a method treats that shell by name."]}, "notes": ["Our DFT code calculated the response to a field and the vibrations at Γ by perturbation theory in revPBE+D3, for the relaxed crystal."], "structure": {"cell": {"a": 5.812, "b": 8.051, "c": 5.612}, "sites": [["Pr", "4c", 0.0539, 0.25, 0.4856], ["Sc", "4a", 0, 0, 0], ["O", "4c", 0.4635, 0.25, 0.6046], ["O", "8d", 0.2015, 0.5553, 0.7005]], "relaxed_in": "revPBE+D3", "starting_structure": "a measured one from the Crystallography Open Database"}, "values": {"electronic_permittivity": 4.91, "static_permittivity": 25.6, "refractive_index": 2.217, "birefringence": 0.059, "lowest_optical_vibration_at_Γ_in_cm⁻¹": 91, "highest_vibration_at_Γ_without_the_longitudinal_shift_in_cm⁻¹": 660, "highest_vibration_at_Γ_with_the_longitudinal_shift_in_cm⁻¹": 660}, "notes_on_the_results": {"notes": ["Electronic permittivity ε∞, with the ions held: 4.95 along a, 4.76 along b and 5.03 along c, with a mean of 4.91. Well below the gap and above the vibrations, the mean gives a refractive index of 2.217, and the birefringence is 0.059.", "Born charges in e, as means over directions: Pr +4.03 (principal values +3.72, +3.97 and +4.40), Sc +4.06, O1 −2.72 (principal values −3.22, −2.91 and −2.01), O2 −2.69 (principal values −3.37, −2.50 and −2.20).", "Static permittivity, with the ions free and the cell held: 24.0 along a, 25.3 along b and 27.4 along c, with a mean of 25.6. Of the 20.6 that the ions add to the mean, 3.67 comes from the vibration at 169 cm⁻¹ (kinetic energy 54% O, 31% Pr and 15% Sc), 3.42 from that at 151 cm⁻¹ (64% O, 22% Pr and 14% Sc) and 2.11 from that at 192 cm⁻¹ (38% O, 37% Pr and 26% Sc). The lowest vibration that adds 0.1 or more is at 103 cm⁻¹ (81% Pr and 14% Sc), and adds 0.19. The polar vibrations' mean frequency, weighted by what each adds and taken over inverse squares, is 207 cm⁻¹.", "Optical vibrations at Γ, without the longitudinal shift, run from 91 to 660 cm⁻¹, and number 57. The lowest one's kinetic energy is 83% Pr and 12% O, and the highest one's 100% O. With the field that a long polar wave brings, the polar vibrations reach 643 cm⁻¹ at most, so the highest frequency is still the 660 of one that isn't polar."]}, "run_times": {"this_calculation": ["Our DFT code, revPBE+D3 DFPT Γ-point phonons, permittivity and Born charges with their ground state (20 atoms, 36 k-points, 144-point k-mesh for the field's response in a reduced basis): 77 s on 16 vCPUs (AMD EPYC)."]}}